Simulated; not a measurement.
{"formula": "Ag2ZnFeO4", "space_group": "P2/m", "property": "magnetic ground state among collinear orders", "method": {"name": "r²SCAN+U (U = 2.5 eV on Fe)", "program": "dft", "known_error": "On oxides and halides with a U in our tests, it told rightly whether a magnet has a net moment or is an antiferromagnet in 158 of 184, missed measured ordered moments by 0.3 μB on average, and gave an order to 10 of 11 that really have none. Its competing phases and elements may have used any of our builds. Put on one zero, their energies agreed within 0.13 meV per atom in nine of ten, but about one magnetic run in fifty ended in another state."}, "notes": ["The moments are spins alone, and a site's is that within a sphere whose radius is about 0.4 of its atom's shortest bond.", "A label such as Ag1 counts that element's sites, in the structure's order.", "The polarisation is averaged over about 0.1 eV.", "Moments that are too large can reverse the polarisation's sign, as they do in iron."], "caution": "Some of these results are doubtful; see the notes after them.", "values": {"magnetic_order": "ferromagnetic", "kind_of_order_is_decided_in_this_method": false, "net_moment_μB_per_formula_unit": 4.12, "magnetisation_T": 0.49, "site_moments_μB": {"Ag1": -0.06, "Ag2": -0.06, "Fe": 3.73, "O2": 0.09}, "spin_polarisation_at_fermi_level_percent": 56, "list_of_orders": [{"order": "parallel spins", "energy_meV_per_magnetic_atom": 0}, {"order": "spins opposed in all of the Fe–Fe pairs at 3.04 Å, all at 5.25 Å and all at 6.44 Å", "energy_meV_per_magnetic_atom": 8.8}, {"order": "spins opposed in none of the Fe–Fe pairs at 3.04 Å, none at 5.25 Å and all at 6.44 Å", "energy_meV_per_magnetic_atom": 24}, {"order": "spins opposed in half of the Fe–Fe pairs at 3.04 Å, all at 5.25 Å and all at 6.44 Å", "energy_meV_per_magnetic_atom": 39}]}, "structure": {"cell": {"a": 5.25, "b": 3.038, "c": 6.436, "beta": 106.89}, "sites": [["Ag", "1a", 0, 0, 0], ["Ag", "1e", 0.5, 0.5, 0], ["Zn", "1f", 0, 0.5, 0.5], ["Fe", "1g", 0.5, 0, 0.5], ["O", "2m", 0.1283, 0, 0.334], ["O", "2n", 0.4047, 0.5, 0.6698]], "relaxed_in": "r²SCAN+U (U = 2.5 eV on Fe)", "starting_structure": "a calculated one, made by putting other elements into a structure from the Materials Project or the Crystallography Open Database and relaxing it with the learned potential PET-OMat"}, "ground_state": {"method": "r²SCAN+U", "program": "dft", "energy_above_hull_meV_per_atom": 48}, "notes_on_the_results": {"notes": ["By their coarse meshes of k-points, the list's energies can be several meV off.", "The magnetic order is undecided, since the lowest states are too close to rank with confidence. One of them has opposed spins and no net moment, and the values are for another.", "This is the lowest state found from 14 collinear starts. The list's distances and energies, per Fe, are from rougher runs with fewer k-points, on the structure relaxed from parallel spins. With the two compared states relaxed and with the full k-points, the best other state lies 2.0 meV per Fe higher. The list leaves out further states, from +41 up.", "The electrons with a U may settle in several states, and this is the lowest that a search found in this cell.", "It isn't a half-metal: the minority spin has a gap of 1.35 eV, but the Fermi level lies 0.14 eV below it.", "The crystal comes out as a metal with its U, which suits insulators: a U favours moments, and an order of charges or orbitals that would open a gap can be missed."]}}